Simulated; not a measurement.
{"formula": "SrCu2Sn2", "space_group": "I4/mmm", "property": "Bader charges", "method": {"name": "r²SCAN, with Bader's analysis of the density", "program": "our DFT code", "known_error": "In our tests on over 100 crystals, our DFT code's and VASP's mean charges of an element differed by 0.01 e in the median, and by about 0.3 e at most, in perchlorates, where our DFT code's match a calculation with all the electrons."}, "notes": ["A Bader charge is not an oxidation state: in a salt it's usually smaller, and in an alloy it also counts how the atoms share the space.", "Our own script averages the atoms' charges, and gives any maximum of the density on a bond between two like atoms of a non-metal or metalloid to those atoms.", "Electrons between the atoms, as in an electride, count as an atom's unless the density has a maximum there.", "The values leave out spin–orbit coupling."], "structure": {"cell": {"a": 4.523, "c": 10.979}, "sites": [["Sr", "2a", 0, 0, 0], ["Cu", "4d", 0, 0.5, 0.25], ["Sn", "4e", 0, 0, 0.3674]], "relaxed_in": "r²SCAN", "starting_structure": "a calculated one from the Open Quantum Materials Database"}, "values": {"mean_charges_e": {"Sr": 1.39, "Cu": -0.3, "Sn": -0.4}, "mean_basin_volumes_Å3": {"Sr": 19.9, "Cu": 18.0, "Sn": 28.3}}, "ground_state": {"method": "r²SCAN", "program": "our DFT code", "energy_above_hull_meV_per_atom": 25, "magnetic_order": "none"}, "notes_on_the_results": {"notes": ["The remaining notes are on the crystal's structure and ground state.", "The crystal lies 25 meV per atom above another structure of this formula, one from the Materials Project in space group C2/m."]}, "run_times": {"this_property": ["Our DFT code, r²SCAN single point with Bader charges (5 atoms, 864 k-points): 25 s on 4 vCPUs (Intel Xeon)."]}}